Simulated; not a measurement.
{"formula": "SrLaAgSe3", "space_group": "Cmcm", "property": "orbital make-up of the electronic states", "method": {"name": "r²SCAN+rVV10, with Löwdin's projections of the states", "program": "our DFT code", "known_error": "In our tests on 61 crystals, our DFT code and VASP agreed within 0.05 eV on a centre and 1 point on a share nine times in ten, but another choice of orbitals often changes a share by 10 to 60% of itself, and typically moves a centre by 0.1 eV, or by 0.3 for an early metal's d and 0.7 for a metal's p."}, "notes": ["Our DFT code projects the states on free atoms' orbitals, made orthogonal by Löwdin's method, and our own script averages over energy, so counts and shares are approximate.", "A shell's centre is the mean energy of the middle 80% of its filled states, over all its element's atoms, and its marks are the means around their 10% and 90% points. Its count includes its share of the bonds, so a formally empty shell has one too.", "Energies are from the valence-band top, and states are counted down to −12 eV, or −17 for La 5d and Se 4p. A shell may have gaps between its marks, so its centre is a mean and needn't be a level. Weight in a distant band can pull a mark far out, and the centre too.", "The shares of the highest filled and the lowest empty state are means over any states that are degenerate with them. Those within 0.3 eV can differ, since a flatter band nearby can outweigh that state.", "The rest of the states lies in shells that aren't named, such as most elements' outer s, or in no orbital, as between the atoms. Most metals' empty p shells aren't projected on, so their neighbours' counts and shares take in part of that weight.", "The empty d shell of Sr is projected on for the shares, and not for the counts.", "The d shells of Sr and La are wide enough to take in part of the neighbours' states, so their weight in the filled states can be too high.", "The f shell of La is empty in the free atom, so its count is mixed in from other states, and its weight in the filled states depends much on the projection.", "r²SCAN puts the empty f levels of La too low, so their share of the lowest empty states can be too high.", "These states are calculated without spin–orbit coupling, which would split Se 4p.", "The remaining notes are on the crystal's structure and ground state.", "r²SCAN+rVV10 puts Cu's and Ag's filled d levels too high, so such a compound's gap is typically 0.6 to 1.1 eV too narrow, and can close."], "structure": {"cell": {"a": 4.274, "b": 13.797, "c": 11.077}, "sites": [["Ag", "4c", 0, 0.4755, 0.25], ["Sr", "4c", 0, 0.7544, 0.25], ["La", "4a", 0, 0, 0], ["Se", "4c", 0, 0.0913, 0.25], ["Se", "8f", 0, 0.355, 0.067]], "relaxed_in": "r²SCAN+rVV10", "starting_structure": "a calculated one from the Alexandria database"}, "values": {"filled_shells": {"Ag 4d": {"electrons_per_atom": 9.8, "centre_eV": -3.82, "lower_mark_eV": -4.4, "upper_mark_eV": -1.6}, "La 5d": {"electrons_per_atom": 1.9, "centre_eV": null, "lower_mark_eV": null, "upper_mark_eV": -0.9}, "La 4f": {"electrons_per_atom": 0.2, "centre_eV": -1.12, "lower_mark_eV": -3.4, "upper_mark_eV": -0.3}, "Se 4p": {"electrons_per_atom": 4.9, "centre_eV": -1.94, "lower_mark_eV": -4.0, "upper_mark_eV": -0.6}}, "shares_within_0.3_eV_of_the_valence_band_top_percent": {"Se 4p": 75, "Ag 4d": 13, "La 4f": 5, "La 5d": 3, "Sr 4d": 2, "the rest": 3}, "shares_within_0.3_eV_of_the_conduction_band_bottom_percent": {"La 5d": 61, "Sr 4d": 21, "Se 4p": 7, "La 4f": 3, "Ag 4d": 2, "the rest": 6}, "shares_of_the_highest_filled_state_percent": {"Se 4p": 76, "Ag 4d": 13, "La 4f": 7, "Sr 4d": 1, "the rest": 3}, "shares_of_the_lowest_empty_state_percent": {"La 5d": 61, "Sr 4d": 23, "Se 4p": 7, "Ag 4d": 3, "the rest": 5}}, "ground_state": {"method": "r²SCAN+rVV10", "program": "our DFT code", "energy_above_hull_meV_per_atom": 19, "magnetic_order": "none"}, "notes_on_the_results": {"notes": ["Part of La 5d lies far down, among the s bands, which pull its lower mark down to −10.5 eV, and can pull its centre too, which comes out at −2.92 eV, so neither is given as a value."]}, "run_times": {"this_property": ["Our DFT code, r²SCAN+rVV10 single point with density of states, 2 runs (12 atoms, 108 k-points, 980-point k-mesh for the density of states): 38 to 40 s each on 16 vCPUs (AMD EPYC).", "Of these, the runs added for the analysis of the shells (methods run: r²SCAN+rVV10) used 10 vCPU-minutes.", "Of these, the runs added for the analysis of the band edges (methods run: r²SCAN+rVV10) used 11 vCPU-minutes.", "A calculation may also rest on runs that weren't added for it."]}}